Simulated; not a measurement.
{"formula": "KMgVF6", "space_group": "Imma", "property": "relaxed structure and formation energy", "method": {"name": "r²SCAN+U (U = 1 eV on V)", "program": "dft", "known_error": "On oxides and halides with a U in our tests, it missed measured formation enthalpies by 0.03 eV per atom and volumes by 1% on average. Its competing phases and elements may have used any of our builds. Put on one zero, their energies agreed within 0.13 meV per atom in nine of ten, but about one magnetic run in fifty ended in another state."}, "notes": ["A learned potential took the relaxation's first steps, and DFT finished it. No distortion of lower symmetry was looked for, except any that an order of spins or orbitals brings, so the crystal may be unstable against one.", "The hull is built from a list of measured and predicted phases of these elements, in the same method. Most of those were relaxed by a learned potential and then loosely by DFT, which in a few left the potential's cell as it was.", "The energies of the metals with a U, and of O₂, F₂ and Cl₂, each have a shift that is fitted to measured formation enthalpies.", "In our tests on fluorides of Cr and Co, the method favoured the metal's higher valence by about 0.2 eV per metal atom, which bears on the energy above the hull.", "A label such as F1 counts that element's sites, in the structure's order.", "The formation energy is relative to bcc K, hcp Mg, V's fitted energy and F₂'s fitted energy.", "Our list of phases has no other structure of this formula, so none was compared.", "In our tests on five chlorides and bromides, the gap in r²SCAN with a U was up to 1.5 eV too narrow. We have tested no fluoride, whose gap may be several eV too narrow.", "r²SCAN+U can choose the wrong magnetic order, or give one to a crystal that really has none."], "caution": "Some of these results are doubtful; see the notes after them.", "values": {"formation_energy_eV_per_atom": -3.399, "energy_above_hull_meV_per_atom": 31, "band_gap_eV": 1.92, "gap_is_direct": true, "least_direct_gap_eV": 1.92, "density_g_per_cm3": 2.8, "volume_Å3_per_atom": 15.02, "magnetic_order": "antiferromagnetic", "kind_of_order_is_decided_in_this_method": true, "net_moment_μB_per_formula_unit": 0.0, "dimensions_of_bonding": 3, "is_polar": false, "nearest_neighbours_Å": {"V–F": 1.91, "Mg–F": 1.93, "K–F": 2.72}, "neighbours": {"K": "9 F (1 at 2.72, 4 at 3.16 and 4 at 3.38 Å) [3 more F at 3.50 to 3.57 Å]", "Mg": "6 F (2 at 1.93 and 4 at 1.99 Å) [MgF₆ octahedron, angles 86 to 94°]", "V": "6 F (4 at 1.91 and 2 at 1.99 Å) [VF₆ octahedron]", "F1": "2 Mg at 1.93 Å (135° apart) and 1 K at 2.72 Å", "F2": "2 V at 1.99 Å (136° apart)", "F3": "1 V at 1.91 Å, 1 Mg at 1.99 Å and 2 K at 3.16 and 3.38 Å"}, "shortest_distances_of_other_pairs_Å": {"Mg–Mg": 3.57, "Mg–V": 3.63, "V–V": 3.69, "K–Mg": 3.89}, "lowest_mixture_of_other_formulas": [{"formula": "KVF4", "space_group": "Pnma", "share_of_atoms": 0.667, "formation_energy_eV_per_atom": -3.221, "structure_is_from": "the Materials Project"}, {"formula": "MgF2", "space_group": "P4_2/mnm", "share_of_atoms": 0.333, "formation_energy_eV_per_atom": -3.849, "structure_is_from": "the Materials Project"}], "energy_above_that_mixture_meV_per_atom": 31}, "structure": {"cell": {"a": 7.136, "b": 7.386, "c": 10.259}, "sites": [["K", "4e", 0, 0.25, 0.5866], ["Mg", "4c", 0.25, 0.25, 0.25], ["V", "4a", 0, 0, 0], ["F", "4e", 0, 0.25, 0.3215], ["F", "4e", 0, 0.25, 0.928], ["F", "16j", 0.1941, 0.0556, 0.1218]], "relaxed_in": "r²SCAN+U (U = 1 eV on V)", "before_relaxation": {"source": "a calculated one from the Alexandria database", "space_group": "Imma", "cell": {"a": 7.255, "b": 7.502, "c": 10.428}, "sites": [["K", "4e", 0, 0.25, 0.5881], ["Mg", "4c", 0.25, 0.25, 0.25], ["V", "4a", 0, 0, 0], ["F", "4e", 0, 0.25, 0.3213], ["F", "4e", 0, 0.25, 0.9285], ["F", "16j", 0.195, 0.0547, 0.1223]]}}, "notes_on_the_results": {"notes": ["Through its 6 F, Mg shares corners with 2 Mg (Mg–F–Mg 135°) and 4 V. Through its 6 F, V shares corners with 4 Mg and 2 V (V–F–V 136°). That count leaves out K.", "Occupations of the d shells' natural orbitals, out of 1 for each spin, with U = 1 eV on V: V, majority 0.99 × 2, 0.23, 0.17, 0.12 and minority 0.19, 0.16, 0.09, 0.07 × 2.", "The electrons with a U may settle in several states, and this is the lowest that a search found in this cell.", "The band gap is direct, at the zone-boundary point k = (0, 0, 1). The valence bands are as high at Γ, to within 0.01 eV. Here k is in the reciprocal axes of the conventional cell."]}, "run_times": {"relaxation_and_ground_state": ["The learned potential PET-OMat, first guess at the structure, which DFT may not use (18 atoms): 19 s on 4 vCPUs (Intel Xeon).", "r²SCAN+U single point, 10 runs: from 12 s (18 atoms, 3×3×3 k-mesh, light settings) to 45 s (36 atoms, 16 k-points, spin-polarised, light settings) on 4 vCPUs (Intel Xeon), summing to 4.1 min.", "r²SCAN+U single point, 7 runs (spin-polarised): from 9 s (36 atoms, 16 k-points, light settings) to 30 s (18 atoms, 144 k-points) on 16 vCPUs, summing to 1.8 min.", "r²SCAN+U search for the lowest filling of the orbitals, 2 runs (18 atoms, 2×2×2 k-mesh, spin-polarised, light settings): 14 s to 3.6 min each on 4 vCPUs (Intel Xeon).", "r²SCAN+U relaxation (18 atoms, 45 k-points, spin-polarised, 6 steps): 14 s on 16 vCPUs (Intel Xeon).", "r²SCAN+U single point with band energies, 2 runs (18 atoms, 144 k-points, spin-polarised): 13 s (bands at 30 k-points) and 31 s (bands at 77 k-points) on 16 vCPUs (Intel Xeon).", "Together these used 77 vCPU-minutes."]}}